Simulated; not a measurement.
{"formula": "CaY2Co", "space_group": "P4/mmm", "property": "orbital make-up of the electronic states", "method": {"name": "r²SCAN, with Löwdin's projections of the states", "program": "our DFT code", "known_error": "In our tests on 61 crystals, our DFT code and VASP agreed within 0.05 eV on a centre and 1 point on a share nine times in ten, but another choice of orbitals often changes a share by 10 to 60% of itself, and typically moves a centre by 0.1 eV, or by 0.3 for an early metal's d and 0.7 for a metal's p."}, "notes": ["Our DFT code projects the states on free atoms' orbitals, made orthogonal by Löwdin's method, and our own script averages over energy, so counts and shares are approximate.", "A shell's centre is the mean energy of the middle 80% of its filled states, over all its element's atoms, and its marks are the means around their 10% and 90% points. Its count includes its share of the bonds, so a formally empty shell has one too.", "Energies are from the Fermi level, and states are counted down to −12 eV, or −17 for Y 4d. A shell may have gaps between its marks, so its centre is a mean and needn't be a level. Weight in a distant band can pull a mark far out, and the centre too.", "Densities of states are of both spins, and are converged to about 5%, except beside narrow peaks and in dips. Those at the Fermi level are averaged over about 0.1 eV, so beside a steep edge they take in its tail.", "The rest of the states lies in shells that aren't named, such as most elements' outer s, or in no orbital, as between the atoms. Most metals' empty p shells aren't projected on, so their neighbours' counts and shares take in part of that weight.", "The empty d shell of Ca is projected on for the shares, and not for the counts.", "The d shells of Ca and Y are wide enough to take in part of the neighbours' states, so their weight in the filled states and at the Fermi level can be too high.", "The remaining notes are on the crystal's structure and ground state.", "r²SCAN puts the magnetic metals Cr, Fe and Co too low in energy beside many of their compounds, so one that has been made can seem unstable, most of all where that element is among its competing phases.", "r²SCAN can give a metal moments that are too large, or that the real one lacks, and can choose the wrong order."], "values": {"filled_shells": {"Y 4d": {"electrons_per_atom": 2.2, "centre_eV": -1.4, "lower_mark_eV": -3.0, "upper_mark_eV": -0.3}, "Co 3d": {"electrons_per_atom": 7.8, "centre_eV": -1.96, "lower_mark_eV": -3.0, "upper_mark_eV": -1.0}}, "states_at_the_fermi_level_per_eV_per_atom": 0.51, "mean_states_per_eV_per_atom_in_ranges_from_the_fermi_level": {"−1.5 to 0 eV": 1.2, "−0.3 to 0 eV": 0.79, "0 to 0.3 eV": 0.48, "0 to 1.5 eV": 1.08}, "shares_at_the_fermi_level_percent": {"Y 4d": 47, "Ca 3d": 19, "Co 3d": 7, "the rest": 27}, "states_at_the_fermi_level_per_eV_per_atom_of_its_element": {"Ca 3d": 0.39, "Y 4d": 0.47, "Co 3d": 0.14}}, "structure": {"cell": {"a": 3.475, "c": 9.352}, "sites": [["Ca", "1a", 0, 0, 0], ["Y", "2h", 0.5, 0.5, 0.3278], ["Co", "1b", 0, 0, 0.5]], "relaxed_in": "r²SCAN", "starting_structure": "a calculated one from the Alexandria database"}, "ground_state": {"method": "r²SCAN", "program": "our DFT code", "energy_above_hull_meV_per_atom": 15, "magnetic_order": "antiferromagnetic"}, "notes_on_the_results": {"notes": ["Within 1.5 eV of the Fermi level the density of states, per eV and atom and averaged over about 0.1 eV, is highest (1.99) at −1.20 eV. It stays above half of that from −1.58 to −0.73 eV, which reaches beyond those 1.5 eV. Within 1.5 eV of the Fermi level it is lowest (0.48) at +0.25 eV."]}, "run_times": {"this_property": ["Our DFT code, r²SCAN single point with density of states, 2 runs (16 atoms, 300 k-points, 1,083-point k-mesh for the density of states, spin-polarised): 2.2 to 2.4 min each on 16 vCPUs (Intel Xeon).", "Of these, the runs added for the analysis of the shells (methods run: r²SCAN) used 36 vCPU-minutes.", "Of these, the runs added for the analysis of the Fermi level (methods run: r²SCAN) used 38 vCPU-minutes.", "A calculation may also rest on runs that weren't added for it."]}}